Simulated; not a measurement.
{"formula": "Sr3PaTi2O9", "space_group": "P-3m1", "property": "band gap", "method": {"name": "HSE06, without phonons or spin–orbit coupling", "program": "dft", "known_error": "In our tests on seven magnetic oxides of Ti or V, HSE06's gap was 0.9 to 2.2 eV wider than the measured one."}, "notes": ["The least direct gap is taken within one spin.", "Spin–orbit coupling, which is left out, may narrow this gap, as it does those of UO₃'s forms by 0.4 to 1.0 eV (Wei et al., 2025).", "Without it, HSE06's gaps for four of those are 0.3 to 1.3 eV wider than the measured ones.", "HSE06 can hold up moments and open a false gap in a compound that is really a metal, as many with one d electron or a mixed valence are.", "HSE06 with spin–orbit coupling isn't set up here for magnets.", "The remaining notes are on the crystal's structure and ground state.", "Few compounds of Pa have been made, so a missing competing phase is likelier than usual.", "Without a U, r²SCAN can turn an insulating oxide or halide with moments into a metal.", "r²SCAN can give a metal moments that are too large, or that the real one lacks, and can choose the wrong order."], "caution": "The crystal's structure or ground state is in some doubt; see the notes after the results.", "structure": {"cell": {"a": 5.715, "c": 7.2}, "sites": [["Sr", "1a", 0, 0, 0], ["Sr", "2d", "1/3", "2/3", 0.2934], ["Pa", "1b", 0, 0, 0.5], ["Ti", "2d", "1/3", "2/3", 0.8474], ["O", "3e", 0.5, 0, 0], ["O", "6i", 0.1712, 0.8288, 0.6836]], "relaxed_in": "r²SCAN", "starting_structure": "a calculated one from the Alexandria database"}, "values": {"band_gap_eV": 0.2, "gap_type": "indirect", "valence_top_at": "K", "conduction_bottom_at": "Γ", "least_direct_gap_eV": 0.55, "least_direct_gap_at": "K", "band_gap_with_spin_orbit_eV": null, "sizes_of_the_largest_moments_within_atomic_spheres_μB": {"Ti": 0.48}}, "ground_state": {"method": "r²SCAN", "program": "dft", "energy_above_hull_meV_per_atom": 56, "band_gap_eV": 0.0, "band_gap_with_spin_orbit_eV": 0.0, "magnetic_order": "ferromagnetic", "kind_of_order_is_decided_in_this_method": false}, "notes_on_the_results": {"notes": ["Both edges belong to the majority spin.", "HSE06 was started in more than one way, since it can stay in whichever state of an open shell it begins with.", "The run that is given began from a filling of the orbitals that a search in PBEsol+U had found, with a U on the d or f orbitals in its semilocal first stage alone.", "It ends 0.5 meV per atom below the state that HSE06 reaches from r²SCAN's moments alone, on the same structure.", "Its orbitals have less symmetry than the structure, which wasn't relaxed in that state.", "A distortion would probably widen the gap, and an edge may lie at only some of the k-points that the structure makes equivalent.", "Another state of the electrons lies only 0.5 meV per atom above this one in HSE06, and has no gap, so the result hangs on a very small difference in energy.", "The remaining notes are on the crystal's structure and ground state.", "The magnetic order is undecided, since the lowest states are too close to rank with confidence.", "The Ti ions lie on a symmetry axis and, by a rough count from the net moment, may have their d level partly filled, and no run started from a Jahn–Teller distortion that alternates from ion to ion. So r²SCAN could have missed a gap that needs such a distortion, or an order of the orbitals or charges.", "The ground state's Fermi level lies about 0.4 eV above a gap of about 3.0 eV, with 1 electron between them for every 15 atoms."]}, "run_times": {"this_property": ["HSE06 single point with band energies, 3 runs (15 atoms, 100 k-points, spin-polarised): from 4.2 min (bands at 3 k-points) to 9.7 min (bands at 4 k-points) on 16 vCPUs (Intel Xeon), summing to 21 min.", "PBEsol+U single point, 2 runs (15 atoms, 18 k-points, spin-polarised): 26 to 97 s each on 4 vCPUs (Intel Xeon).", "PBEsol+U search for the lowest filling of the orbitals (15 atoms, 18 k-points, spin-polarised, light settings): 2.1 min on 4 vCPUs (Intel Xeon).", "Together these used 5.8 vCPU-hours."]}}